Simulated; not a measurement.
{"formula": "Pb2(BO3)Br", "space_group": "P321", "property": "point defect", "of": {"defect": "Br vacancy"}, "method": {"name": "r²SCAN supercell at one k-point, searched from several starting structures in PBEsol, corrected for its size, and set against HSE06's band edges", "program": "VASP 6.6.1, with our DFT code for the band edges and the permittivity, and pydefect 0.10.1 for the correction", "known_error": "Seven anion vacancies' levels were 0.6 eV from measured ones on average; formation energies were 0.5 eV off for Schottky and Frenkel pairs, nearly all in halides, and a like calculation of neutral oxygen vacancies was 0.8 eV off."}, "notes": ["Charges from +1 to −1 were calculated, in a supercell of 56 atoms whose images lie 10.0 Å apart. There, at one mean-value k-point, away from Γ, VASP relaxed five defect structures with PBEsol, and then, with r²SCAN, the best at each charge that the defect held. A relaxation stops, often at its first step in the second functional, once it is predicted to gain under 4 meV more in the first or 8 meV in the second, and that gain is counted. One that runs out of steps may have up to 50 meV left. The size correction (after Kumagai and Oba) uses a static permittivity of 10.9 to 14.5 by axis.", "In such a compound of Pb, HSE06's gap may be too wide as well as too narrow, and the levels' depths err with it. The edges' error also passes into the formation energies of charged states, and of those with a shallow or localised carrier.", "The remaining notes are on the crystal's structure and ground state.", "The gap in r²SCAN is typically 20 to 30% too narrow, by our tests.", "With spin–orbit coupling a gap in r²SCAN is usually too narrow, so it needn't be nearer the real one than the gap without."], "structure": {"cell": {"a": 4.99, "c": 6.79}, "sites": [["Pb", "2d", "1/3", "2/3", 0.21], ["B", "1a", 0, 0, 0], ["O", "3e", 0.7238, 0, 0], ["Br", "1b", 0, 0, 0.5]], "relaxed_in": "r²SCAN", "starting_structure": "a calculated one from the Open Quantum Materials Database"}, "values": {"host_band_gap_eV": 4.29, "stable_charges": [1, 0, -1], "transition_levels": [{"charges": "+1/0", "above_valence_band_eV": 3.41, "below_conduction_band_eV": 0.88}, {"charges": "0/-1", "above_valence_band_eV": 3.71, "below_conduction_band_eV": 0.57}], "formation_energy_with_fermi_level_at_valence_band_top_eV": {"+1": -1.96, "0": 1.45, "-1": 5.16}, "formation_energy_with_fermi_level_in_mid_gap_eV": 0.18, "growth_for_these_energies": {"favours_the_defect": "most", "chemical_potentials_from_elements_at_0_K_eV": {"Br": -1.99}, "in_equilibrium_with": ["elemental Pb", "solid Pb₂B₂O₅ from the Materials Project", "solid Pb₆O(BO₃)₃Br from the Materials Project"]}, "opposite_growth": {"chemical_potentials_from_elements_at_0_K_eV": {"Br": -1.08}, "in_equilibrium_with": ["Br₂ gas at 1000 K and 1 bar"], "adds_to_formation_energy_eV": 0.91}, "unpaired_electrons": {"+1": 0, "0": 1, "-1": 0}, "capture_of_a_carrier": {"charge_before": 0, "captures": "hole", "zero_phonon_line_eV": 3.41, "relaxation_energy_eV": 0.44, "mean_phonon_energy_meV": 50, "huang_rhys_factor": 8.8, "classical_barrier_to_nonradiative_capture_eV": 4.97, "emission_peak_if_radiative_eV": 2.97, "emission_width_at_300_K_eV": 0.41}}, "ground_state": {"method": "r²SCAN", "program": "our DFT code", "energy_above_hull_meV_per_atom": 0, "magnetic_order": "none"}, "notes_on_the_results": {"notes": ["Aligned by the mean electrostatic potential, HSE06's valence-band top lies 0.37 eV below r²SCAN's, and its conduction-band bottom 0.21 eV above r²SCAN's, whose gap is 3.70 eV with the supercell's settings. These values leave out spin–orbit coupling, which narrows the ground state's gap by 0.37 eV. Unless it is said below, a deep level stays put while those edges move, so its depth changes by that edge's shift.", "At a charge of +1, its 2 nearest B (at first 3.39 Å away) move by under 0.05 Å on average, its 6 nearest Pb (at first 3.49 Å away) move about 0.05 Å outwards, and its 6 nearest O (at first 3.66 Å away) move by under 0.05 Å on average. At a charge of 0, with one unpaired electron and 57% of the atoms' spin on six Pb, its 2 nearest B (at first 3.39 Å away) move by under 0.05 Å on average, its 6 nearest Pb (at first 3.49 Å away) move by under 0.05 Å on average, and its 6 nearest O (at first 3.66 Å away) move by under 0.05 Å on average. At a charge of −1, its 2 nearest B (at first 3.39 Å away) move about 0.05 Å inwards, its 6 nearest Pb (at first 3.49 Å away) move about 0.05 Å inwards, and its 6 nearest O (at first 3.66 Å away) move about 0.05 Å inwards.", "At a charge of 0 the defect can capture a hole from the valence-band top, which frees 3.41 eV. The atoms then move, by 2.9 amu^½ Å in mass-weighted distance, and give 0.44 eV to phonons, so the emission peaks at 2.97 eV. Of that relaxation, 0.27 eV is the correction for the cell's size, mostly for the ions' polarisation beyond it. The motion and its forces are only those within the cell. By the forces that set off that motion, the phonons' mean energy is 50 meV, and so the Huang–Rhys factor is 8.8. That makes the band 0.35 eV wide at half its height in the cold, and 0.41 eV at 300 K. The two states' parabolas cross 5.0 eV up, which is the classical barrier to capture without light. Any error in HSE06's gap passes into these energies. Stiff modes rule the phonons' mean energy, so the Huang–Rhys factor is a lower bound. The hole is taken from its band's edge, though by this method it first traps itself in this crystal, by 0.38 eV, which would lower the zero-phonon line by as much. In our tests in GaN, this method's emission peaks were 0.15 to 0.9 eV too low.", "Br₂ and O₂ are taken as no richer than at 1000 K and 1 bar, and all else is at 0 K. With the Fermi level less than 1.96 eV above the valence-band top its energy is below zero, so it would form until it had pushed the Fermi level back."]}, "run_times": {"this_property": ["Our DFT code, r²SCAN single point, 2 runs (7 atoms): 6 s (100 k-points) and 17 s (288 k-points) on 4 vCPUs.", "Our DFT code, HSE06 single point with band energies (7 atoms, 36 k-points, bands at 1 k-point): 14 s on 16 vCPUs (AMD EPYC).", "Our DFT code, r²SCAN single point with band energies (7 atoms, 144 k-points, bands at 4 k-points): 11 s on 4 vCPUs (Intel Xeon).", "Our DFT code, r²SCAN DFPT Γ-point phonons, permittivity and Born charges with their ground state (7 atoms, 100 k-points, further k-points of its own for the field's response): 33 s on 16 vCPUs (Intel Xeon).", "pydefect, finite-size charge corrections, 7 runs: 2 to 3 s each on 4 vCPUs (AMD EPYC), summing to 17 s.", "Its runs, timed or not, include those on the perfect crystal, and any on an element, but not those behind its hull of competing phases."]}}